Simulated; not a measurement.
{"formula": "Ti2Se3", "space_group": "Cc", "property": "electric field gradients and quadrupole couplings", "method": {"name": "r²SCAN", "program": "dft", "known_error": "In our tests on 74 crystals, none a known magnet or with a U, 83 quadrupole couplings lay typically 10% from the measured ones, but small ones can be far off, and in four salts with nearly degenerate d orbitals Fe's Mössbauer splittings were mostly 1.6 to 3 times too large."}, "notes": ["The gradients are for atoms at rest. Vzz is the tensor's principal value of largest size. A coupling is the size of eQVzz/h, for the isotope's tabulated quadrupole moment Q (Stone, IAEA, INDC(NDS)-0833, 2021). A site's number counts its element's sites in the structure's order.", "The gradients are those of the magnetic state, whose order, uneven filling of the orbitals or slight distortion can give a site a gradient or an asymmetry that the structure's symmetry forbids. Where it makes a site's atoms differ, the largest is given. An NQR line leaves out the hyperfine field of that order, which would split it.", "The remaining notes are on the crystal's structure and ground state.", "Without a U, r²SCAN can turn an insulating sulfide or selenide with moments into a metal, as r²SCAN did GaV₄S₈ in our tests, though most such metals had no gap in HSE06 either."], "caution": "The crystal's structure or ground state is in some doubt; see the notes after the results.", "structure": {"cell": {"a": 10.838, "b": 6.252, "c": 12.517, "beta": 106.76}, "sites": [["Ti", "4a", 0, 0.0851, 0], ["Ti", "4a", 0.0893, 0.0846, 0.266], ["Ti", "4a", 0.1673, 0.4208, 0.4998], ["Ti", "4a", 0.3361, 0.0869, 0.0001], ["Se", "4a", 0.0443, 0.4162, 0.1288], ["Se", "4a", 0.1257, 0.2583, 0.8722], ["Se", "4a", 0.2092, 0.0825, 0.6251], ["Se", "4a", 0.2961, 0.2532, 0.3731], ["Se", "4a", 0.378, 0.4172, 0.1289], ["Se", "4a", 0.4546, 0.2453, 0.8727]], "relaxed_in": "r²SCAN", "starting_structure": "a guess, made by putting other elements into another crystal's structure, and relaxing or resizing it with learned potentials"}, "values": {"sites": {"Ti1": {"Vzz_1e21_V_per_m2": -2.81, "asymmetry": 0.71, "Vzz_axis": "at 59° to its shortest bond (to Se)", "isotope": "49Ti", "quadrupole_coupling_size_MHz": 16.8, "highest_NQR_line_MHz": 3.41}, "Ti2": {"Vzz_1e21_V_per_m2": 0.39, "asymmetry": 0.44, "Vzz_axis": "at 25° to its shortest bond (to Se)", "isotope": "49Ti", "quadrupole_coupling_size_MHz": 2.32, "highest_NQR_line_MHz": 0.488}, "Ti3": {"Vzz_1e21_V_per_m2": 2.01, "asymmetry": 0.58, "Vzz_axis": "at 27° to its shortest bond (to Se)", "isotope": "49Ti", "quadrupole_coupling_size_MHz": 12.0, "highest_NQR_line_MHz": 2.48}, "Ti4": {"Vzz_1e21_V_per_m2": 1.97, "asymmetry": 0.61, "Vzz_axis": "at 27° to its shortest bond (to Se)", "isotope": "49Ti", "quadrupole_coupling_size_MHz": 11.7, "highest_NQR_line_MHz": 2.42}, "Se1": {"Vzz_1e21_V_per_m2": 4.07, "asymmetry": 0.2}, "Se2": {"Vzz_1e21_V_per_m2": -1.73, "asymmetry": 0.18}, "Se3": {"Vzz_1e21_V_per_m2": 4.73, "asymmetry": 0.17}, "Se4": {"Vzz_1e21_V_per_m2": -1.92, "asymmetry": 0.13}, "Se5": {"Vzz_1e21_V_per_m2": 4.07, "asymmetry": 0.26}, "Se6": {"Vzz_1e21_V_per_m2": -1.89, "asymmetry": 0.09}}}, "ground_state": {"method": "r²SCAN", "program": "dft", "energy_above_hull_meV_per_atom": 6, "magnetic_order": "antiferromagnetic", "kind_of_order_is_decided_in_this_method": false}, "notes_on_the_results": {"notes": ["At Se1, Se2, Se3, Se4, Se5 and Se6, a coarser mesh of k-points may change the gradient by up to a quarter, or by 0.04 × 10²¹ V/m² where it is small.", "The remaining notes are on the crystal's structure and ground state.", "The crystal lies 6 meV per atom above another structure of this formula, one from OQMD in space group P2_1/m.", "The magnetic order is undecided, since the lowest states are too close to rank with confidence. DFT often gives a metal weak moments that the real one lacks, so this one's may not be real."]}, "run_times": {"this_property": ["r²SCAN single point with electric field gradients, 2 runs (20 atoms, spin-polarised): 6.8 min (240 k-points) and 26 min (500 k-points) on 16 vCPUs (AMD EPYC)."]}}